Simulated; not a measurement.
{"formula": "Ag6SiO4(SO4)", "space_group": "I4_1/amd", "property": "core-level shift in X-ray photoemission", "of": {"line": "Ag 3d", "reference": "silver, in space group 225"}, "method": {"name": "r²SCAN without spin–orbit coupling, with a core electron taken out of one atom in a supercell of 128 atoms, and the valence electrons relaxed (ΔSCF). Our own script subtracts the reference crystal's result", "program": "VASP 6.6.1", "known_error": "In our tests on 16 lines of oxides with a gap, 11 shifts were 0.4 to 1.5 eV above the measured ones, by 1.1 on average, and the others, which were Ti's and those of the narrow-gap Bi₂O₂Se, were up to 0.8 below them."}, "notes": ["Counted from the valence band's top, as the known error's measurements of such crystals are too, a shift tells as much of that top as of the atom's charge. Counted from the Fermi level, as most spectra are, the line would lie higher by up to that top's real distance from the conduction band. The top is r²SCAN's, whose error differs between kinds of state, so a small shift between two crystals with unlike tops may be the functional's.", "The sites of Ag are numbered as the structure lists them, and a value without a site is the mean over its atoms.", "A positive shift is a higher binding energy than the reference's. The initial-state part is from the level's depth in the ground state, and the screening part is positive where the hole is screened less well than in the reference. Satellites, vibrations and surfaces are left out.", "The level's depth is from the crystal's own cell, and the screening part from two runs of the supercell with the same settings, with the hole and without. There the hole's atom is a species of its own, and the others may have softer PAW files.", "The reference was calculated at its measured structure.", "The remaining notes are on the crystal's structure and ground state.", "r²SCAN puts Cu's and Ag's filled d levels too high, so such a compound's gap is typically 0.8 to 1.5 eV too narrow, and can close."], "caution": "Some of these results are doubtful; see the notes after them.", "values": {"binding_energy_from_the_valence_band_top_eV": 367.24, "binding_energy_shift_eV": -1.06, "initial_state_part_eV": -1.78, "screening_part_eV": 0.72, "binding_energy_from_the_valence_band_top_by_site_eV": {"Ag1": 367.3, "Ag2": 367.21}, "binding_energy_shift_by_site_eV": {"Ag1": -1.0, "Ag2": -1.09}, "initial_state_part_by_site_eV": {"Ag1": -2.0, "Ag2": -1.67}, "screening_part_by_site_eV": {"Ag1": 1.0, "Ag2": 0.58}, "counted_from": "the valence band's top", "reference_counted_from": "the Fermi level"}, "structure": {"origin_choice": 2, "cell": {"a": 6.934, "c": 18.055}, "sites": [["Ag", "8e", 0, 0.25, 0.1095], ["Ag", "16f", 0.2067, 0, 0], ["Si", "4a", 0, 0.75, 0.125], ["S", "4b", 0, 0.25, 0.375], ["O", "16h", 0, 0.0543, 0.8237], ["O", "16h", 0, 0.0749, 0.4224]], "relaxed_in": "r²SCAN", "starting_structure": "a measured one from the Crystallography Open Database"}, "ground_state": {"method": "r²SCAN", "program": "our DFT code", "energy_above_hull_meV_per_atom": 0, "magnetic_order": "none"}, "notes_on_the_results": {"notes": ["The permittivity couldn't be calculated, so the supercell is left charged, with no correction for that. The energies may be too low by 0.1 to 0.3 eV."]}, "run_times": {"this_property": ["VASP, r²SCAN ground state with its core levels, 2 runs: 19 s (1 atom, 23×23×23 k-mesh) and 9.1 min (32 atoms, 200 k-points) on 16 vCPUs (AMD EPYC).", "VASP, r²SCAN ΔSCF core-level binding energy from a ground state and a core-hole run, 3 runs: from 3.0 min (27 atoms, 4×4×4 k-mesh) to 32 min (128 atoms, 8 k-points) on 16 vCPUs, summing to 52 min.", "Together these used 16 vCPU-hours.", "Its runs, timed or not, include those on its reference."]}}